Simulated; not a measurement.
{"formula": "Cs2RhOCl5", "space_group": "Cmcm", "property": "electronic permittivity and Born charges", "method": {"name": "HSE06 perturbation theory, with the ions held, on the structure from r²SCAN+rVV10, in its magnetic order and averaged over that order's domains", "program": "dft", "known_error": "In our tests of HSE06 on 15 magnetic insulators, beside four in which it gave no value or didn't finish, the electronic permittivity was typically 6% from the measured one, and no crystal's mean error was much over 10%, except in two compounds of Eu, whose values were 20 and 51% too high, but no tested crystal had a moment on a 4d or 5d metal."}, "notes": ["The indices and the reflectance, at normal incidence, hold well below the gap and above the vibrations, and the polarisability is by Clausius and Mossotti's relation. A single permittivity is a mean over directions, and the single index and the reflectance follow from the mean electronic permittivity. The principal indices are listed lowest first, and the birefringence is their spread.", "Tensors have x along a and y in the plane of a and b, and a Born tensor is that of the atom at its site's listed position, with a row for each direction of the field. An element's sites are numbered in the structure's order.", "The structure's stability wasn't tested in HSE06.", "The remaining notes are on the crystal's structure and ground state.", "Without a U, the gap in r²SCAN+rVV10 of a compound with moments on an open d shell can be several times too narrow.", "r²SCAN+rVV10 can choose the wrong magnetic order, or give one to a crystal that really has none."], "caution": "The crystal's structure or ground state is in some doubt; see the notes after the results.", "values": {"electronic_permittivity": 3.3, "refractive_index": 1.82, "principal_refractive_indices": [1.781, 1.822, 1.846], "birefringence": 0.064, "reflectance_below_the_gap": 0.084, "electronic_polarisability_Å3_per_formula_unit": 25.4, "electronic_permittivity_tensor": [[3.41, 0, 0], [0, 3.17, 0], [0, 0, 3.32]], "born_charges_e": [{"site": "Cs1", "mean": 1.5, "tensor": [[1.61, 0, 0], [0, 1.51, 0], [0, 0, 1.37]]}, {"site": "Cs2", "mean": 1.36, "tensor": [[1.37, 0, 0], [0, 1.33, 0], [0, 0, 1.38]]}, {"site": "Rh", "mean": 2.22, "tensor": [[2.58, 0, 0], [0, 1.59, 0], [0, 0, 2.48]]}, {"site": "O", "mean": -0.39, "tensor": [[-0.28, 0, 0], [0, -0.66, 0], [0, 0, -0.23]]}, {"site": "Cl1", "mean": -1.08, "tensor": [[-0.72, 0, 0], [0, -1.95, 0], [0, 0, -0.56]]}, {"site": "Cl2", "mean": -0.9, "tensor": [[-1.14, -0.1, 0.7], [-0.1, -0.45, 0.05], [0.64, 0.05, -1.11]]}]}, "structure": {"cell": {"a": 7.13, "b": 16.374, "c": 8.41}, "sites": [["Cs", "4c", 0, 0.0315, 0.25], ["Cs", "4c", 0, 0.7292, 0.25], ["Rh", "4c", 0, 0.3896, 0.25], ["O", "4c", 0, 0.497, 0.25], ["Cl", "4c", 0, 0.2431, 0.25], ["Cl", "16h", 0.2337, 0.3838, 0.0526]], "relaxed_in": "r²SCAN+rVV10", "starting_structure": "a calculated one from the Materials Project"}, "ground_state": {"method": "r²SCAN+rVV10", "program": "dft", "energy_above_hull_meV_per_atom": 65, "magnetic_order": "antiferromagnetic"}, "notes_on_the_results": {"notes": ["The remaining notes are on the crystal's structure and ground state.", "The ground state leaves out spin–orbit coupling, which is strong on Rh, and can change or remove the moments, and with them the order and any gap."]}, "run_times": {"this_property": ["HSE06 single point (36 atoms, 9 k-points, spin-polarised): 80 s on 16 vCPUs (AMD EPYC).", "HSE06 DFPT permittivity and Born charges with their ground state (36 atoms, 9 k-points, further k-points of its own for the field's response, spin-polarised): 13 min on 32 vCPUs (AMD EPYC).", "Together these used 7.4 vCPU-hours."]}}